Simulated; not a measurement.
{"series": "A free film of a compound in the phase polar orthorhombic (Pca2₁) with (001) faces, 6 layers of cations thick, at its crystal's own lattice, with 1 × (O replaced by 2 F) on each face of the cell", "what_changes": "the compound", "about": "These values are gathered from the members' own records, and the series may have further members that aren't given here. A pair of members is compared in the methods that have both. The methods disagree on it if two put it in opposite orders, each by more than any stated margin, and it's otherwise too close to tell if one is within that margin. Signs are counted likewise. A percentage is null where the mean size is within the margin. Agreement between methods doesn't show that they're right.", "quantities": [{"quantity": "the film's energy over the compound's usual crystal, against free HF and H2O at 0 K, in meV per cation", "methods_and_checks": ["Single points, in VASP unless another code is named, on r²SCAN+rVV10 structures that the learned potential PET-MAD searched, at 0 K with static nuclei. One-shot HSE06 is HSE06's energy and levels on r²SCAN+rVV10's orbitals, without self-consistency. It hasn't been checked against measurements. A search with twice the effort, from another seed, found a lower form, by over 0.02 J/m², in 3 of 34 films with an ending or moved ions that keep their phase. The largest gain was 0.09 J/m², or 8% of their mean surface energy. The records give the forms so found, but a film with no such start may have missed as much."], "members": [{"member": "HfO2", "note": "It has left its phase, as it was cut, and its middle fits the monoclinic (P2₁/c) crystal.", "r²SCAN+rVV10": 58.9, "r²SCAN": 6.4, "PBEsol": 24.8, "LDA": 33.9, "one-shot HSE06": 6.6, "HSE06": 6.1}, {"member": "ZrO2", "note": "It has left its phase, as it was cut, and its middle fits the monoclinic (P2₁/c) crystal.", "r²SCAN+rVV10": 26.1, "r²SCAN": -23.4, "PBEsol": -2.5, "LDA": 9.1, "one-shot HSE06": -21.0, "HSE06": -21.6}, {"member": "Hf0.5Zr0.5O2", "note": "It has left its phase, as it was cut, and its middle fits the monoclinic (P2₁/c) crystal.", "r²SCAN+rVV10": 42.4, "r²SCAN": -8.0, "PBEsol": 11.4, "LDA": 21.2, "one-shot HSE06": -6.3, "HSE06": -6.7}], "agreement": {"margin": 3.0, "all methods": {"on_each_member's_sign": {"agree": 1, "disagree": 2}, "on_each_pair's_order": {"agree": 3, "disagree": 0}}, "r²SCAN against r²SCAN+rVV10": {"on_each_member's_sign": {"agree": 1, "disagree": 2}, "on_each_pair's_order": {"agree": 3, "disagree": 0}, "mean_difference": -50.8, "mean_absolute_difference_as_percent_of_the_mean_size": 119.6, "mean_absolute_difference_in_changes_between_members_as_percent_of_their_mean_size": 9.1}, "PBEsol against r²SCAN+rVV10": {"on_each_member's_sign": {"agree": 2, "disagree": 0, "too_close_to_tell": 1}, "on_each_pair's_order": {"agree": 3, "disagree": 0}, "mean_difference": -31.2, "mean_absolute_difference_as_percent_of_the_mean_size": 73.5, "mean_absolute_difference_in_changes_between_members_as_percent_of_their_mean_size": 16.8}, "LDA against r²SCAN+rVV10": {"on_each_member's_sign": {"agree": 3, "disagree": 0}, "on_each_pair's_order": {"agree": 3, "disagree": 0}, "mean_difference": -21.1, "mean_absolute_difference_as_percent_of_the_mean_size": 49.6, "mean_absolute_difference_in_changes_between_members_as_percent_of_their_mean_size": 24.4}, "one-shot HSE06 against r²SCAN+rVV10": {"on_each_member's_sign": {"agree": 1, "disagree": 2}, "on_each_pair's_order": {"agree": 3, "disagree": 0}, "mean_difference": -49.4, "mean_absolute_difference_as_percent_of_the_mean_size": 116.2, "mean_absolute_difference_in_changes_between_members_as_percent_of_their_mean_size": 15.9}, "HSE06 against r²SCAN+rVV10": {"on_each_member's_sign": {"agree": 1, "disagree": 2}, "on_each_pair's_order": {"agree": 3, "disagree": 0}, "mean_difference": -49.9, "mean_absolute_difference_as_percent_of_the_mean_size": 117.4, "mean_absolute_difference_in_changes_between_members_as_percent_of_their_mean_size": 15.5}}}, {"quantity": "the film's gap, in eV", "methods_and_checks": ["Single points, in VASP unless another code is named, on r²SCAN+rVV10 structures that the learned potential PET-MAD searched, at 0 K with static nuclei. One-shot HSE06 is HSE06's energy and levels on r²SCAN+rVV10's orbitals, without self-consistency. The crystals' ionisation energies in HSE06, one-shot or self-consistent, against 9 from photoemission on oxides and GaN: 7% off on average (our mark is 10%), and 3 are too large in size; the changes between them are 71% off (mark 50%), and 24 of 27 go the right way. This missed our marks. A search with twice the effort, from another seed, found a lower form, by over 0.02 J/m², in 3 of 34 films with an ending or moved ions that keep their phase. The largest gain was 0.09 J/m², or 8% of their mean surface energy. The records give the forms so found, but a film with no such start may have missed as much. One-shot gaps are wider than self-consistent ones by 10% in TiO2, 32% in CeO2, and within 5% of them in our other compounds that had both."], "members": [{"member": "HfO2", "note": "It has left its phase, as it was cut, and its middle fits the monoclinic (P2₁/c) crystal.", "r²SCAN+rVV10": 4.54, "one-shot HSE06": 5.77, "HSE06": 5.65}, {"member": "ZrO2", "note": "It has left its phase, as it was cut, and its middle fits the monoclinic (P2₁/c) crystal.", "r²SCAN+rVV10": 4.15, "one-shot HSE06": 5.34, "HSE06": 5.24}, {"member": "Hf0.5Zr0.5O2", "note": "It has left its phase, as it was cut, and its middle fits the monoclinic (P2₁/c) crystal.", "r²SCAN+rVV10": 4.28, "one-shot HSE06": 5.49, "HSE06": 5.38}], "agreement": {"margin": 0.05, "all methods": {"on_each_member's_sign": {"agree": 3, "disagree": 0}, "on_each_pair's_order": {"agree": 3, "disagree": 0}}, "one-shot HSE06 against r²SCAN+rVV10": {"on_each_member's_sign": {"agree": 3, "disagree": 0}, "on_each_pair's_order": {"agree": 3, "disagree": 0}, "mean_difference": 1.21, "mean_absolute_difference_as_percent_of_the_mean_size": 28.0, "mean_absolute_difference_in_changes_between_members_as_percent_of_their_mean_size": 10.3}, "HSE06 against r²SCAN+rVV10": {"on_each_member's_sign": {"agree": 3, "disagree": 0}, "on_each_pair's_order": {"agree": 3, "disagree": 0}, "mean_difference": 1.1, "mean_absolute_difference_as_percent_of_the_mean_size": 25.4, "mean_absolute_difference_in_changes_between_members_as_percent_of_their_mean_size": 5.1}}}, {"quantity": "the vacuum's level beside the polarisation's negative face, over that beside its positive one, in eV", "methods_and_checks": ["Single points, in VASP unless another code is named, on r²SCAN+rVV10 structures that the learned potential PET-MAD searched, at 0 K with static nuclei. One-shot HSE06 is HSE06's energy and levels on r²SCAN+rVV10's orbitals, without self-consistency. It hasn't been checked against measurements. A search with twice the effort, from another seed, found a lower form, by over 0.02 J/m², in 3 of 34 films with an ending or moved ions that keep their phase. The largest gain was 0.09 J/m², or 8% of their mean surface energy. The records give the forms so found, but a film with no such start may have missed as much."], "members": [{"member": "HfO2", "note": "It has left its phase, as it was cut, and its middle fits the monoclinic (P2₁/c) crystal.", "r²SCAN+rVV10": 0.49, "r²SCAN": 0.49, "PBEsol": 0.46, "LDA": 0.45}, {"member": "ZrO2", "note": "It has left its phase, as it was cut, and its middle fits the monoclinic (P2₁/c) crystal.", "r²SCAN+rVV10": 0.4, "r²SCAN": 0.4, "PBEsol": 0.37, "LDA": 0.37}, {"member": "Hf0.5Zr0.5O2", "note": "It has left its phase, as it was cut, and its middle fits the monoclinic (P2₁/c) crystal.", "r²SCAN+rVV10": 0.44, "r²SCAN": 0.44, "PBEsol": 0.41, "LDA": 0.4}], "agreement": {"margin": 0.05, "all methods": {"on_each_member's_sign": {"agree": 3, "disagree": 0}, "on_each_pair's_order": {"agree": 1, "disagree": 0, "too_close_to_tell": 2}}, "r²SCAN against r²SCAN+rVV10": {"on_each_member's_sign": {"agree": 3, "disagree": 0}, "on_each_pair's_order": {"agree": 1, "disagree": 0, "too_close_to_tell": 2}, "mean_difference": 0.0, "mean_absolute_difference_as_percent_of_the_mean_size": 0.0, "mean_absolute_difference_in_changes_between_members_as_percent_of_their_mean_size": 0.0}, "PBEsol against r²SCAN+rVV10": {"on_each_member's_sign": {"agree": 3, "disagree": 0}, "on_each_pair's_order": {"agree": 1, "disagree": 0, "too_close_to_tell": 2}, "mean_difference": -0.03, "mean_absolute_difference_as_percent_of_the_mean_size": 6.8, "mean_absolute_difference_in_changes_between_members_as_percent_of_their_mean_size": 0.0}, "LDA against r²SCAN+rVV10": {"on_each_member's_sign": {"agree": 3, "disagree": 0}, "on_each_pair's_order": {"agree": 1, "disagree": 0, "too_close_to_tell": 2}, "mean_difference": -0.0367, "mean_absolute_difference_as_percent_of_the_mean_size": 8.3, "mean_absolute_difference_in_changes_between_members_as_percent_of_their_mean_size": 11.1}}}]}